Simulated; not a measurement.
{"formula": "Fr2YbInI6", "space_group": "Fm-3m", "property": "Bader charges", "method": {"name": "r²SCAN+rVV10, with Bader's analysis of the density", "program": "our DFT code", "known_error": "In our tests on over 100 crystals, our DFT code's and VASP's mean charges of an element differed by 0.01 e in the median, and by about 0.3 e at most, in perchlorates, where our DFT code's match a calculation with all the electrons."}, "notes": ["A Bader charge is not an oxidation state: in a salt it's usually smaller, and in an alloy it also counts how the atoms share the space.", "Our own script averages the atoms' charges, and gives any maximum of the density on a bond between two like atoms of a non-metal or metalloid to those atoms.", "The values leave out spin–orbit coupling.", "The remaining notes are on the crystal's structure and ground state.", "Nearly all the compounds of Fr from which the hull is built are copies of like elements' compounds, so a missing competing phase is likelier than usual.", "r²SCAN binds trivalent Yb too weakly, by about 0.6 eV for each Yb atom beyond its usual error, and divalent YbCl₂ by 0.4, in our tests against measurement. It also puts Yb's filled 4f levels too high, which narrows the gap of a compound of divalent Yb or closes it.", "r²SCAN+rVV10 can give a metal moments that are too large, or that the real one lacks, and can choose the wrong order."], "caution": "Some of these results are doubtful; see the notes after them.", "values": {"mean_charges_e": null}, "structure": {"cell": {"a": 12.285}, "sites": [["Fr", "8c", 0.25, 0.25, 0.25], ["Yb", "4a", 0, 0, 0], ["In", "4b", 0.5, 0.5, 0.5], ["I", "24e", 0.2458, 0, 0]], "relaxed_in": "r²SCAN+rVV10", "starting_structure": "a guess, made by putting other elements into another crystal's structure, with its cell estimated from like compounds, by learned potentials and a fit to DFT's volumes"}, "ground_state": {"method": "r²SCAN+rVV10", "program": "our DFT code", "energy_above_hull_meV_per_atom": 26, "magnetic_order": "antiferromagnetic", "kind_of_order_is_decided_in_this_method": false}, "notes_on_the_results": {"notes": ["A run for this analysis departs from the ground state's: a moment differs by 0.80 μB. So one of the two isn't converged, or they are in different states. For that reason its figures, which follow, don't count as the crystal's values.", "Bader charges, in e, as each element's mean: Fr +0.87, Yb +1.63, In +0.83 and I −0.70.", "The atoms' regions have mean volumes, in Å³, of: Fr 49.7, Yb 16.6, In 23.6 and I 53.5.", "The remaining notes are on the crystal's structure and ground state.", "The magnetic order is undecided, since the lowest states are too close to rank with confidence.", "A distortion to a lower symmetry shifts atoms by up to 0.01 Å, which is averaged out in the structure that is given.", "With an open 4f shell on Yb, the crystal may really have a gap: in our tests r²SCAN left none in NaYbS₂, to which HSE06 gave 2.2 eV."]}, "run_times": {"this_property": ["Our DFT code, r²SCAN+rVV10 single point with Bader charges, with its SCF unconverged (20 atoms, 96 k-points, spin-polarised): 22 min on 16 vCPUs (Intel Xeon).", "Our DFT code, r²SCAN+rVV10 single point with Bader charges (20 atoms, 96 k-points, spin-polarised): 58 min on 32 vCPUs (Intel Xeon).", "Together these used 37 vCPU-hours."]}}